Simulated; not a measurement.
{"formula": "BaAuF", "space_group": "Cmcm", "property": "band gap", "method": {"name": "HSE06, without phonons or spin–orbit coupling, but for the values that name the coupling", "program": "dft", "known_error": "In our tests HSE06 closed several narrow gaps, of up to 0.3 eV, and an optical one of 0.75 eV. A zero can also be false where the real crystal has a lower symmetry."}, "notes": ["The calculation keeps the crystal's symmetry, so it could miss a gap that needs orbitals or charges to order, or atoms to pair.", "The change that spin–orbit coupling makes to the gap is from HSE06 made self-consistent with it.", "A gap that the coupling opens usually lies between inverted bands.", "The remaining notes are on the crystal's structure and ground state.", "The ground state's two gaps alone don't show whether spin–orbit coupling has inverted the bands."], "caution": "The crystal's structure or ground state is in some doubt; see the notes after the results.", "structure": {"cell": {"a": 4.235, "b": 14.663, "c": 4.616}, "sites": [["Ba", "4c", 0, 0.1517, 0.25], ["Au", "4c", 0, 0.4487, 0.25], ["F", "4c", 0, 0.7545, 0.25]], "relaxed_in": "r²SCAN+rVV10", "starting_structure": "a calculated one from the Alexandria database"}, "values": {"band_gap_eV": 0.0, "band_gap_with_spin_orbit_eV": 0.15}, "ground_state": {"method": "r²SCAN+rVV10", "program": "dft", "energy_above_hull_meV_per_atom": 87, "band_gap_eV": 0.0, "band_gap_with_spin_orbit_eV": 0.13, "magnetic_order": "none"}, "notes_on_the_results": {"notes": ["The bands touch, cross or nearly do, so any gap is under 0.05 eV.", "The band edges aren't followed once the gap has closed, so how far the bands overlap or have crossed is unknown.", "The remaining notes are on the crystal's structure and ground state.", "The ground state's bands, in r²SCAN+rVV10, touch or overlap only slightly, and that functional can close a real gap."]}, "run_times": {"this_property": ["HSE06 single point with band energies (6 atoms, 144 k-points, bands at 4 k-points): 18 s on 16 vCPUs (AMD EPYC).", "HSE06+SOC single point with band energies, 3 runs (6 atoms, 144 k-points): from 1.8 min (bands at 4 k-points) to 2.2 min (bands at 9 k-points) on 16 vCPUs (AMD EPYC), summing to 5.9 min.", "Together these used 99 vCPU-minutes."]}}